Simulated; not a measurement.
{"material": "amorphous SiO₂/largely crystalline HfO₂ with an oxide layer of 75% Dy and 25% Ti", "family": "dipole layers between amorphous silica and largely crystalline hafnia", "design": {"dopant": "Dy", "codopant": "Ti", "share": 25}, "added_cations_1e14_per_cm2": {"Dy": 5.44, "Ti": 1.81}, "method": "Learned potentials made this structure. NEP89 quenched the two films, and PET-MAD relaxed them, and then, with every mass set to 25 u, melted the middle of the stack at 5000 K, held it at 3200 K for 4.5 ps, cooled it to 1400 K in 9 ps and then to 100 K, and relaxed it. r²SCAN in our DFT code at 500 eV (PAW, Γ point, dipole correction) then relaxed it for up to 12 steps, towards 0.12 eV/Å. Atoms tagged 0 stayed where the potentials put them, and those tagged 2 moved as one body. The undoped stacks' and crystalline oxides' values were calculated beforehand in our DFT code, with the same PAW files. A threshold shift is the vacuum step of a blank, which is the same stack with a layer of HfO₂, less this stack's. The learned potential is poor for open 4f shells, so it melted Y in place of Dy, and only the DFT relaxation tells the two apart. There Dy is trivalent, with its 4f electrons held in the core, so their levels are left out of the gap.", "check_against_measurements": "This method missed its check: for six elements, differences between mean shifts were 0.32 V off, where 0.25 was allowed and predicting no change gives 0.44. That supports a large change's direction, and not its size. The other quantities are unchecked. Measured with Dy alone, in other stacks: about −0.25 V from a 1 nm cap, of which an unknown share reached the interface (Van Elshocht et al., Journal of Vacuum Science and Technology B 27, 209, 2009). Measured with Ti alone, in other stacks: about +0.25 V for 1 nm of its oxide (Maeng et al., Applied Physics Letters 96, 082905, 2010).", "limits": "There is no silicon channel, gate metal or fixed charge, and the layer was put at the interface by hand. The potentials have no explicit long-range electrostatics. PET-MAD's energies favour large dipoles more than r²SCAN's do, so it probably exaggerates differences between layers. The slab's free faces can set its gap. The melt's height is fixed by an assumed volume for each oxide, which the added thickness mostly repeats.", "note": "This is one small glass. Its step scatters from glass to glass by 0.6 to 1.2 V, depending on the layer, so only the mean of many is a prediction. A state's shares are as our DFT code divides it among the atoms, and another division would give other shares.", "caution": "Some of these results are doubtful; see the notes after them.", "zero_of_the_shifts": "The blank only adds HfO₂ to HfO₂, which should shift nothing, yet its vacuum step lies 0.26 ± 0.05 V from that of the stack with no layer, for an unknown cause. So the zero of these shifts is unsure by about that much, and those from the blank were mostly more negative than the measured ones. This layer's mean shift is negative from the blank and positive from the stack with no layer, so the calculation doesn't show which way it moves a threshold.", "threshold_shift_of_all_cells_V": {"mean": -0.188, "standard_error": 0.069, "cells": 127, "mean_from_the_stack_with_no_layer": 0.077}, "r2SCAN": {"vacuum_step_hafnia_less_silica_eV": -1.405, "slab_gap_eV": 2.61, "highest_filled_state_shares": {"O": 0.95, "Si": 0.03, "Hf": 0.0, "Dy": 0.01, "Ti": 0.0}, "lowest_empty_state_shares": {"O": 0.2, "Si": 0.0, "Hf": 0.03, "Dy": 0.02, "Ti": 0.76}, "threshold_shift_V": -0.154, "largest_force_left_eV_per_angstrom": 0.084, "dopants": {"Dy": {"effective_coordination_number": 5.64, "oxygen_bond_angstrom": 2.286, "share_of_its_oxygens_on_Si": 0.41, "share_of_its_oxygens_on_Hf": 0.67}, "Ti": {"effective_coordination_number": 4.66, "oxygen_bond_angstrom": 1.924, "share_of_its_oxygens_on_Si": 0.33, "share_of_its_oxygens_on_Hf": 0.33}}, "Si_O_Si_bridges": 40, "oxygens_on_one_Si": 16, "O_O_bonds": 0}, "structure_from_the_learned_potentials": {"cell_angstrom": [10.5, 10.5, 29.0], "elements": "O O Si O O O O Si Si O O Si O O O Si O O Si Si Si O O Si O O O Si O O Si Si O O O O O Si Si O O O Si Si O O Si O O Si O O O O O O O O O Si O Si Si O O O O Si Si O O Si O Hf O Hf O Hf Hf O O Hf Hf O O O O Hf O O O O O O O Hf O Hf O Hf O Hf O O Hf O O Hf O O O Hf O Hf O O O O O Hf O O O Hf O O O O Hf Hf O Hf Hf Hf O O O Hf O O O O O Hf O O Dy Dy Dy Dy O O O O O O Dy Dy O Ti O O O Ti O", "tags": "011101000101001110010010000011001100010010101110111010100001101011110111112211121121222211222112111112122111222222221111121112121221121222211222111111111111111111111", "positions_angstrom": [[2.293, 9.936, 7.192], [7.887, 0.871, 10.218], [6.598, 8.94, 11.352], [2.704, 5.473, 10.787], [10.026, 10.475, 7.397], [7.314, 5.483, 12.894], [7.614, 9.796, 6.088], [3.198, 8.731, 6.597], [0.568, 2.601, 8.665], [4.545, 1.612, 12.605], [9.346, 1.275, 5.3], [3.112, 1.854, 11.842], [1.461, 1.271, 8.673], [9.196, 4.045, 5.432], [4.512, 2.963, 14.943], [5.963, 6.608, 9.7], [7.986, 9.397, 12.155], [6.15, 9.936, 8.244], [1.002, 10.329, 8.091], [4.919, 1.583, 14.192], [3.392, 6.002, 7.474], [3.493, 7.612, 7.75], [4.254, 0.296, 14.92], [0.441, 7.893, 5.797], [5.853, 1.203, 6.282], [0.282, 7.858, 7.439], [1.754, 5.787, 7.54], [6.083, 5.442, 6.739], [6.94, 7.82, 10.206], [5.793, 10.233, 10.731], [0.398, 6.431, 8.249], [9.341, 2.633, 6.221], [6.027, 5.205, 10.579], [3.478, 2.944, 10.646], [2.081, 8.043, 5.525], [0.166, 2.857, 7.123], [4.703, 9.292, 6.116], [2.961, 4.222, 9.771], [6.062, 10.117, 6.627], [10.09, 9.16, 5.216], [8.474, 5.722, 10.459], [6.029, 2.026, 8.743], [6.624, 10.304, 18.635], [9.2, 10.286, 5.992], [1.115, 9.458, 9.496], [1.518, 3.79, 9.199], [1.744, 9.542, 11.002], [9.614, 5.577, 7.653], [9.937, 2.134, 12.288], [3.472, 6.82, 11.354], [9.812, 2.728, 9.665], [6.267, 6.156, 8.182], [4.014, 6.292, 12.824], [4.55, 5.86, 6.272], [9.9, 7.072, 12.296], [10.116, 6.56, 5.285], [7.469, 5.895, 5.966], [5.995, 3.833, 6.743], [8.076, 2.392, 7.2], [6.521, 0.564, 9.453], [2.598, 0.427, 11.24], [9.087, 5.544, 6.077], [9.574, 3.22, 11.158], [3.85, 4.76, 8.443], [5.507, 0.032, 17.525], [2.551, 8.165, 11.395], [4.513, 7.151, 10.147], [9.936, 6.101, 11.035], [6.465, 2.39, 7.225], [10.345, 4.599, 11.626], [0.36, 6.603, 9.826], [7.376, 4.941, 11.387], [4.232, 5.871, 18.878], [8.756, 2.494, 19.439], [4.608, 0.496, 21.775], [8.1, 1.758, 23.354], [5.71, 8.301, 12.52], [0.979, 5.22, 19.515], [1.557, 2.17, 17.79], [6.346, 2.909, 23.782], [8.991, 3.649, 14.627], [4.921, 6.232, 16.889], [9.846, 4.344, 22.251], [7.338, 1.165, 19.06], [4.607, 5.746, 21.769], [9.853, 0.468, 23.728], [1.097, 0.502, 21.77], [4.602, 7.006, 23.351], [3.437, 2.457, 18.363], [7.01, 6.317, 17.122], [9.856, 8.159, 23.781], [8.103, 8.474, 21.967], [4.605, 8.473, 21.962], [6.371, 4.056, 20.083], [5.235, 7.915, 15.477], [4.601, 1.758, 23.354], [1.047, 4.573, 14.245], [4.597, 7.625, 19.853], [9.541, 0.182, 14.056], [4.465, 3.864, 19.252], [6.536, 6.892, 19.868], [1.098, 1.759, 23.352], [8.209, 3.599, 17.888], [1.097, 3.226, 21.961], [1.099, 7.009, 23.347], [9.903, 9.218, 20.11], [7.936, 3.397, 11.424], [8.142, 8.155, 19.823], [6.357, 0.468, 23.725], [4.6, 3.22, 21.959], [2.849, 5.716, 23.713], [9.853, 9.596, 22.254], [8.096, 5.752, 21.77], [2.848, 4.339, 22.248], [8.097, 3.225, 21.963], [1.092, 5.749, 21.767], [2.927, 8.884, 20.088], [10.404, 1.711, 18.867], [7.772, 9.199, 18.101], [0.289, 2.767, 14.132], [1.483, 7.033, 18.604], [2.85, 8.156, 23.779], [1.848, 0.082, 17.85], [4.29, 9.417, 16.35], [9.74, 4.28, 20.115], [6.351, 5.717, 23.727], [8.992, 6.668, 18.846], [6.35, 8.158, 23.784], [6.104, 6.927, 13.878], [6.356, 9.592, 22.256], [8.108, 0.501, 21.772], [1.157, 9.145, 19.073], [7.438, 5.266, 18.768], [6.349, 4.343, 22.253], [2.679, 4.38, 20.176], [9.848, 2.91, 23.781], [2.85, 0.467, 23.721], [8.102, 7.006, 23.355], [2.849, 2.908, 23.779], [1.116, 4.133, 17.951], [2.423, 8.592, 16.041], [1.102, 8.476, 21.957], [9.847, 5.718, 23.723], [2.853, 9.592, 22.254], [5.46, 5.328, 15.038], [0.519, 9.617, 12.061], [6.74, 3.549, 15.667], [8.722, 7.717, 16.629], [9.624, 5.787, 14.138], [7.917, 1.111, 12.459], [7.926, 7.297, 14.635], [2.944, 5.941, 16.157], [6.57, 1.676, 14.251], [5.58, 4.275, 17.538], [6.23, 9.416, 20.021], [10.416, 6.259, 16.221], [0.773, 10.055, 15.738], [3.259, 4.662, 14.211], [0.996, 1.848, 15.812], [9.701, 9.058, 13.141], [10.43, 8.298, 14.62], [4.588, 8.071, 17.922], [0.1, 8.725, 17.322], [1.473, 7.016, 16.685], [2.151, 2.532, 12.981]]}, "structure_after_r2SCAN": {"cell_angstrom": [10.5, 10.5, 29.0], "elements": "O O Si O O O O Si Si O O Si O O O Si O O Si Si Si O O Si O O O Si O O Si Si O O O O O Si Si O O O Si Si O O Si O O Si O O O O O O O O O Si O Si Si O O O O Si Si O O Si O Hf O Hf O Hf Hf O O Hf Hf O O O O Hf O O O O O O O Hf O Hf O Hf O Hf O O Hf O O Hf O O O Hf O Hf O O O O O Hf O O O Hf O O O O Hf Hf O Hf Hf Hf O O O Hf O O O O O Hf O O Dy Dy Dy Dy O O O O O O Dy Dy O Ti O O O Ti O", "tags": "011101000101001110010010000011001100010010101110111010100001101011110111112211121121222211222112111112122111222222221111121112121221121222211222111111111111111111111", "positions_angstrom": [[2.293, 9.936, 7.192], [7.867, 0.822, 10.246], [6.532, 8.891, 11.285], [2.659, 5.429, 10.772], [10.026, 10.475, 7.397], [7.224, 5.357, 12.818], [7.614, 9.796, 6.088], [3.198, 8.731, 6.597], [0.568, 2.601, 8.665], [4.525, 1.647, 12.405], [9.346, 1.275, 5.3], [3.059, 1.845, 11.716], [1.461, 1.271, 8.673], [9.196, 4.045, 5.432], [4.307, 2.837, 14.789], [5.91, 6.552, 9.689], [7.923, 9.275, 12.076], [6.15, 9.936, 8.244], [1.002, 10.329, 8.091], [4.805, 1.506, 14.004], [3.392, 6.002, 7.474], [3.493, 7.612, 7.75], [4.087, 0.161, 14.53], [0.441, 7.893, 5.797], [5.853, 1.203, 6.282], [0.282, 7.858, 7.439], [1.754, 5.787, 7.54], [6.083, 5.442, 6.739], [6.897, 7.746, 10.179], [5.748, 10.201, 10.689], [0.398, 6.431, 8.249], [9.341, 2.633, 6.221], [5.933, 5.132, 10.545], [3.421, 2.87, 10.479], [2.081, 8.043, 5.525], [0.166, 2.857, 7.123], [4.703, 9.292, 6.116], [2.919, 4.21, 9.72], [6.062, 10.117, 6.627], [10.09, 9.16, 5.216], [8.394, 5.559, 10.367], [6.029, 2.026, 8.743], [6.082, 10.374, 18.287], [9.2, 10.286, 5.992], [1.072, 9.438, 9.476], [1.449, 3.832, 9.185], [1.639, 9.501, 10.999], [9.614, 5.577, 7.653], [9.873, 1.95, 12.224], [3.407, 6.805, 11.29], [9.771, 2.624, 9.606], [6.267, 6.156, 8.182], [3.968, 6.271, 12.738], [4.55, 5.86, 6.272], [9.762, 6.897, 12.217], [10.116, 6.56, 5.285], [7.469, 5.895, 5.966], [5.995, 3.833, 6.743], [8.076, 2.392, 7.2], [6.508, 0.56, 9.454], [2.462, 0.394, 11.27], [9.087, 5.544, 6.077], [9.462, 3.035, 11.104], [3.85, 4.76, 8.443], [4.942, 0.147, 17.224], [2.483, 8.138, 11.359], [4.454, 7.113, 10.092], [9.849, 5.927, 10.961], [6.465, 2.39, 7.225], [10.24, 4.425, 11.566], [0.314, 6.527, 9.83], [7.294, 4.797, 11.315], [3.852, 5.911, 18.622], [8.164, 2.514, 19.276], [4.123, 0.618, 21.437], [7.615, 1.88, 23.016], [5.587, 8.268, 12.415], [0.504, 5.333, 19.116], [1.058, 2.165, 17.688], [5.861, 3.031, 23.445], [8.938, 3.499, 14.412], [4.588, 6.188, 16.683], [9.361, 4.465, 21.914], [6.804, 1.222, 18.712], [4.122, 5.868, 21.432], [9.368, 0.589, 23.39], [0.611, 0.623, 21.433], [4.117, 7.127, 23.013], [2.874, 2.395, 18.384], [6.704, 6.139, 17.024], [9.37, 8.28, 23.443], [7.618, 8.596, 21.63], [4.12, 8.594, 21.625], [5.933, 4.144, 19.804], [5.12, 7.824, 15.272], [4.116, 1.88, 23.016], [0.923, 4.614, 14.138], [4.166, 7.663, 19.556], [9.298, -0.164, 14.052], [3.992, 3.89, 18.99], [6.155, 7.002, 19.61], [0.612, 1.88, 23.015], [7.628, 3.636, 17.715], [0.612, 3.347, 21.624], [0.614, 7.131, 23.01], [9.419, 9.378, 19.802], [7.84, 3.255, 11.378], [7.667, 8.375, 19.507], [5.871, 0.59, 23.388], [4.115, 3.342, 21.621], [2.364, 5.838, 23.376], [9.368, 9.717, 21.917], [7.61, 5.873, 21.433], [2.363, 4.461, 21.911], [7.612, 3.346, 21.626], [0.606, 5.871, 21.43], [2.465, 8.868, 19.769], [9.847, 1.848, 18.735], [7.229, 9.282, 17.732], [0.244, 2.798, 13.972], [1.116, 7.047, 18.173], [2.365, 8.278, 23.442], [1.222, 0.107, 17.728], [4.049, 9.33, 15.991], [9.145, 4.454, 19.753], [5.866, 5.838, 23.389], [8.699, 6.892, 18.703], [5.865, 8.28, 23.447], [5.959, 6.832, 13.698], [5.87, 9.713, 21.919], [7.623, 0.622, 21.435], [0.671, 9.066, 18.795], [7.28, 5.385, 18.808], [5.864, 4.465, 21.916], [2.192, 4.547, 19.852], [9.362, 3.032, 23.443], [2.365, 0.588, 23.384], [7.616, 7.128, 23.017], [2.364, 3.029, 23.441], [0.655, 4.144, 17.66], [2.162, 8.727, 15.919], [0.617, 8.597, 21.619], [9.361, 5.839, 23.386], [2.368, 9.713, 21.916], [5.259, 5.256, 14.863], [0.373, 9.483, 12.015], [6.35, 3.486, 15.71], [8.282, 7.68, 16.433], [9.391, 5.625, 14.046], [7.87, 0.947, 12.526], [7.835, 7.344, 14.358], [2.643, 6.05, 15.824], [6.433, 1.585, 14.2], [4.826, 4.138, 17.188], [5.742, 9.532, 19.706], [9.957, 6.197, 16.105], [0.469, 10.077, 15.581], [3.13, 4.593, 14.016], [0.781, 1.833, 15.65], [9.607, 8.765, 13.086], [10.614, 8.03, 14.474], [4.339, 8.085, 17.645], [-0.373, 8.73, 17.022], [1.063, 7.069, 16.192], [2.128, 2.614, 12.824]]}, "notes_on_the_results": {"known_limit": "Where our DFT code holds a lanthanide's 4f shell in the core, it uses pslibrary's PAW files with an added f projector. That projector was set by agreement with VASP, so a repeat in VASP isn't wholly independent. "}, "run_times": ["melt and quench of 2 cells with the learned potential PET-MAD, 64 runs (165 atoms): 1,990 to 5,839 s each on 4 vCPUs (AMD EPYC, Intel Xeon).", "r²SCAN relaxation in our DFT code, 128 runs (165 atoms): 114 to 1,464 s each on 16 vCPUs (AMD EPYC, Intel Xeon).", "HSE06 single point in our DFT code, 4 runs (165 atoms): 517 to 882 s each on 16 vCPUs (AMD EPYC)."]}